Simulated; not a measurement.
{"material": "GaSe-type AlSe on GaSe, antiparallel", "series": ["One layer on GaSe, antiparallel, on a common lattice: the upper layer changes", "GaSe-type AlSe on one layer, antiparallel, on a common lattice: the lower layer changes"], "method": "Plane-wave PAW DFT in VASP, with static nuclei and a dipole correction, for a free-standing stack. It's relaxed in r²SCAN+rVV10 at 480 eV and 12×12 k-points, and again in each of rev-vdW-DF2, optB86b-vdW and LDA, on that method's own lattice. The layers are strained to one lattice, at which their tensions cancel, so there is no moiré. HSE06-D3(BJ) gives single points on the r²SCAN+rVV10 structures, at 350 eV and 9×9 k-points. Levels are generalised Kohn–Sham ones, on the mesh and the lines of symmetry, or for HSE06 on its mesh and at the main method's edges and valleys. Spin–orbit coupling is left out unless it's named, and starts with spin were tried in r²SCAN+rVV10. Each layer's type of structure is assumed, and it may never have been made in that form. The whole upper layer is shifted along the cell's long diagonal, and at each shift only its mean place in the plane is held. Each stacking keeps its symmetry, which in the hollows is threefold. Barriers and stresses are read from a Fourier series through those energies and slopes. Real bilayers switch by moving their walls, so the barrier gives no coercive field. The FFT grids are set by hand, so that compared runs share them, and VASP warns wherever one is under its accurate size.", "definitions": "In the eclipsed stacking the facing anions lie over each other, and the hollow ones are a third and two thirds of the cell's long diagonal from it. A stacking's letters are its planes' sites from the bottom, with capitals for the anions and a space between layers. Two layers are parallel if the sites run the same way from the first plane of each to its second. The binding energy is against the layers alone on the same lattice, per area of one interface, and a spacing is between the facing planes of atoms. The potential's step is the electrostatic potential in the vacuum above less that below, and so is positive where the dipole points up. An electron's vacuum level is that much higher below than above. The polarisation is the dipole per area, which is ε₀ times the step. The moved electrons are those that cross the middle of a gap as the layers are put together.", "known_errors": ["Against measurements, r²SCAN+rVV10's mean absolute error, as a share of their mean, is 16% for the steps of BN's and four dichalcogenides' parallel stacks of 2 to 6 layers (chiefly Wang et al., arXiv:2108.07659, and Cao et al., arXiv:2407.20303; 14 values, mostly too low; 18% in changes between like cases, with 13 of 16 the right way; mark met); 2.8% for a BN bilayer's steps up to 1.7 GPa (arXiv:2609.30491; 5 values, mostly too high; 13% in changes between like cases, with 10 of 10 the right way; mark met); 6% for the splittings at K between the layers of WSe₂ (2 values; 36% in changes between like cases, with 1 of 1 the right way; mark met); 7% for bilayers' shear modes (10 values, mostly too low; 29% in changes between like cases, with 4 of 4 the right way; mark met); 6% for their breathing modes (7 values, mostly too low; 48% in changes between like cases, with 5 of 5 the right way; mark met); 51% for a shear wall's width in WS₂ (Weston et al., arXiv:1911.12664, who don't define it; 1 value, too high; mark missed); 0.3% for hexagonal layers' lattice constants, against their bulk crystals' (11 values, mostly too high; 2.2% in changes between like cases, with 53 of 53 the right way; mark met); 1.6% for the distances between layers' middles, against their bulk crystals' (13 values, mostly too high; 3.4% in changes between like cases, with 67 of 67 the right way; mark met). The marks are our own, and were set beforehand.", "Barriers and binding energies weren't checked against measurements. In an early sample of these bilayers, the bridge's energy differs from the RPA's by 6% (40 cases, and 30% at worst) in r²SCAN+rVV10, and by 77% (40 cases, mostly above, and 124% at worst) in HSE06-D3(BJ). Neither the RPA nor HSE06-D3(BJ) has its own spacings, on which that energy depends steeply.", "The LDA has no long-range dispersion. Its binding energies in an early sample of bilayers differ from r²SCAN+rVV10's by 34% (144 cases, mostly below, and 50% at worst).", "In an early sample, Quantum ESPRESSO differs from VASP by 7% (47 cases, mostly below, and at worst −9.9 against +1.9 mV) in the step, and 11% (56 cases, mostly below, and 18% at worst) in the bridge's energy. Each such percentage is the sum of the differences' sizes over the sum of the values'. A later case can differ by more than the sample's worst.", "A Janus layer's own step differs between the codes through Quantum ESPRESSO's potentials, which were made for PBE. In one MoSSe layer its step is 11% under VASP's with PseudoDojo's and 5% over with SG15's, while harder potentials move VASP's by under 2%.", "Band edges and gaps weren't checked against measurements. These methods' gaps, HSE06's included, are usually under a free layer's quasiparticle gap."], "layers_from_the_bottom": [{"layer": "GaSe", "structure": "of GaSe's type", "r²SCAN+rVV10": {"own_lattice_constant_A": 3.751, "strain_percent": -0.13, "size_of_its_own_step_V": 0.0}}, {"layer": "GaSe-type AlSe", "structure": "of GaSe's type", "r²SCAN+rVV10": {"own_lattice_constant_A": 3.741, "strain_percent": 0.13, "size_of_its_own_step_V": 0.0}}], "symmetry": "The two hollow stackings aren't related by symmetry, so they can differ in energy, and their dipoles needn't be opposite.", "lattice_constant_A": {"r²SCAN+rVV10": 3.746, "rev-vdW-DF2": 3.769, "optB86b-vdW": 3.761, "LDA": 3.701}, "binding_energy_in_the_lower_hollow_meV_per_A2": {"r²SCAN+rVV10": 14.45, "LDA": 8.5}, "stackings": {"first hollow": {"sites": "AbbA BaaB", "spacing_A": {"r²SCAN+rVV10": 3.358, "rev-vdW-DF2": 3.27, "optB86b-vdW": 3.275, "LDA": 3.174}, "potential's_step_mV": {"r²SCAN+rVV10": 27.5, "rev-vdW-DF2": 30.1, "optB86b-vdW": 30.0, "LDA": 35.7, "HSE06-D3(BJ)": 17.7}, "upward_force_left_on_the_upper_layer_eV_per_A_per_cell": {"HSE06-D3(BJ)": -0.079}, "electrons_moved_up_1e12_per_cm2": {"r²SCAN+rVV10": [-0.65]}, "shear_mode_of_rigid_layers_per_cm": {"r²SCAN+rVV10": 13.4, "optB86b-vdW": 13.5, "LDA": 13.9}, "breathing_mode_of_rigid_layers_per_cm": {"r²SCAN+rVV10": 27.2, "rev-vdW-DF2": 28.2, "optB86b-vdW": 28.2, "LDA": 27.8}, "gap_eV": {"r²SCAN+rVV10": 1.935, "rev-vdW-DF2": 1.644, "rev-vdW-DF2 with spin–orbit coupling": 1.617, "optB86b-vdW": 1.664, "LDA": 1.514, "HSE06": 2.313}, "valence_and_conduction_edges_against_the_vacuum_above_eV": {"r²SCAN+rVV10": [-5.77, -3.835], "rev-vdW-DF2": [-5.719, -4.075], "rev-vdW-DF2 with spin–orbit coupling": [-5.691, -4.074], "optB86b-vdW": [-5.691, -4.028], "LDA": [-5.681, -4.167], "HSE06": [-6.039, -3.725]}, "their_places": {"r²SCAN+rVV10": ["0.18 of the way from Γ to K, with 59% and 41% on the layers from the bottom", "M, with 12% and 88% on the layers from the bottom"], "rev-vdW-DF2 with spin–orbit coupling": ["0.14 of the way from Γ to K, with 61% and 39% on the layers from the bottom", "M, with 14% and 86% on the layers from the bottom"], "HSE06": ["0.18 of the way from Γ to K, with 60% and 40% on the layers from the bottom", "M, with 11% and 89% on the layers from the bottom"]}}, "second hollow": {"sites": "AbbA CbbC", "energy_over_the_first_hollow_meV_per_cell": {"r²SCAN+rVV10": 2.54, "rev-vdW-DF2": -1.22, "optB86b-vdW": -0.99, "LDA": 2.54, "HSE06-D3(BJ)": -1.36}, "spacing_A": {"r²SCAN+rVV10": 3.338, "rev-vdW-DF2": 3.224, "optB86b-vdW": 3.23, "LDA": 3.123}, "potential's_step_mV": {"r²SCAN+rVV10": 44.4, "rev-vdW-DF2": 53.1, "optB86b-vdW": 51.8, "LDA": 63.7, "HSE06-D3(BJ)": 33.1}, "upward_force_left_on_the_upper_layer_eV_per_A_per_cell": {"HSE06-D3(BJ)": -0.081}, "electrons_moved_up_1e12_per_cm2": {"r²SCAN+rVV10": [-1.07]}, "shear_mode_of_rigid_layers_per_cm": {"r²SCAN+rVV10": 13.4, "optB86b-vdW": 14.5, "LDA": 14.6}, "breathing_mode_of_rigid_layers_per_cm": {"r²SCAN+rVV10": 25.4, "rev-vdW-DF2": 26.5, "optB86b-vdW": 26.6, "LDA": 25.6}, "gap_eV": {"r²SCAN+rVV10": 1.895, "rev-vdW-DF2": 1.561, "rev-vdW-DF2 with spin–orbit coupling": 1.535, "optB86b-vdW": 1.587, "LDA": 1.441, "HSE06": 2.285}, "valence_and_conduction_edges_against_the_vacuum_above_eV": {"r²SCAN+rVV10": [-5.748, -3.853], "rev-vdW-DF2": [-5.684, -4.123], "rev-vdW-DF2 with spin–orbit coupling": [-5.657, -4.122], "optB86b-vdW": [-5.658, -4.071], "LDA": [-5.637, -4.196], "HSE06": [-6.018, -3.733]}, "their_places": {"r²SCAN+rVV10": ["0.18 of the way from Γ to K, with 60% and 40% on the layers from the bottom", "M, with 17% and 83% on the layers from the bottom"], "rev-vdW-DF2 with spin–orbit coupling": ["0.14 of the way from Γ to K, with 62% and 38% on the layers from the bottom", "M, with 32% and 68% on the layers from the bottom"], "HSE06": ["0.18 of the way from Γ to K, with 61% and 39% on the layers from the bottom", "M, with 12% and 88% on the layers from the bottom"]}}, "bridge": {"sites": "midway between the hollows", "energy_over_the_first_hollow_meV_per_cell": {"r²SCAN+rVV10": 13.65, "LDA": 13.78, "HSE06-D3(BJ)": 18.58}, "spacing_A": {"r²SCAN+rVV10": 3.459, "LDA": 3.277}, "potential's_step_mV": {"r²SCAN+rVV10": 30.6, "LDA": 41.7, "HSE06-D3(BJ)": 21.3}, "upward_force_left_on_the_upper_layer_eV_per_A_per_cell": {"HSE06-D3(BJ)": -0.079}}, "eclipsed": {"sites": "AbbA AccA", "energy_over_the_first_hollow_meV_per_cell": {"r²SCAN+rVV10": 62.78, "LDA": 52.69, "HSE06-D3(BJ)": 95.43}, "spacing_A": {"r²SCAN+rVV10": 3.966, "rev-vdW-DF2": 3.862, "optB86b-vdW": 3.855, "LDA": 3.826}, "potential's_step_mV": {"r²SCAN+rVV10": 11.3, "rev-vdW-DF2": 16.0, "optB86b-vdW": 14.8, "LDA": 12.8, "HSE06-D3(BJ)": 6.5}, "upward_force_left_on_the_upper_layer_eV_per_A_per_cell": {"HSE06-D3(BJ)": -0.072}}}, "sliding_between_the_hollows": {"change_in_the_step_from_the_first_to_the_second_mV": {"r²SCAN+rVV10": 16.9, "rev-vdW-DF2": 23.1, "optB86b-vdW": 21.9, "LDA": 28.0, "HSE06-D3(BJ)": 15.4}, "half_the_change_in_polarisation_pC_per_m": {"r²SCAN+rVV10": 0.075, "rev-vdW-DF2": 0.102, "optB86b-vdW": 0.097, "LDA": 0.124, "HSE06-D3(BJ)": 0.068}, "methods_agree_on_that_change's_sign": "yes", "methods_agree_on_the_lower_hollow": "no", "barrier_from_the_lower_hollow_meV_per_cell": {"r²SCAN+rVV10": 13.71, "LDA": 13.91}, "barrier_from_the_lower_hollow_meV_per_A2": {"r²SCAN+rVV10": 1.128, "LDA": 1.173}, "barrier_from_the_higher_hollow_meV_per_cell": {"r²SCAN+rVV10": 11.17, "LDA": 11.37}, "largest_shear_stress_out_of_the_lower_hollow_MPa": {"r²SCAN+rVV10": 255.0, "LDA": 258.0}}, "r²SCAN+rVV10_along_the_long_diagonal": {"shift_from_the_eclipsed_stacking_A": [0.0, 1.081, 2.163, 2.704, 3.244, 3.785, 4.326, 5.407], "energy_meV_per_cell": [62.78, 38.68, 0.0, 7.21, 13.65, 9.33, 2.54, 39.72], "spacing_A": [3.966, 3.694, 3.358, 3.408, 3.459, 3.402, 3.338, 3.696], "potential's_step_mV": [11.3, 19.0, 27.5, 27.6, 30.6, 38.9, 44.4, 22.0]}, "r²SCAN+rVV10_structure_in_the_first_hollow": {"cell_A": [[3.2442, -1.873, 0.0], [3.2442, 1.873, 0.0], [0.0, 0.0, 27.0]], "fractional_positions": {"Se": "0.0000 0.0000 0.2595; 0.0000 0.0000 0.4359; 0.3333 0.3333 0.5603; 0.3333 0.3333 0.7404", "Ga": "0.3333 0.3333 0.3027; 0.3333 0.3333 0.3928", "Al": "0.0000 0.0000 0.6027; 0.0000 0.0000 0.6981"}}, "run_times": ["r²SCAN+rVV10 relaxation in VASP, 10 runs (4 atoms): 70 to 407 s each on 8 vCPUs (AMD EPYC, Intel Xeon).", "r²SCAN+rVV10 relaxation in VASP, 5 runs (4 to 8 atoms): 359 to 779 s each on 16 vCPUs (AMD EPYC, Intel Xeon).", "r²SCAN+rVV10 relaxation in VASP, 6 runs (8 atoms): 481 to 648 s each on 32 vCPUs (AMD EPYC, Intel Xeon).", "r²SCAN+rVV10 single point and bands in VASP, 2 runs (8 atoms): 230 to 268 s each on 32 vCPUs (AMD EPYC).", "r²SCAN+rVV10 single points in VASP, 2 runs (8 atoms): 513 to 735 s each on 16 vCPUs (AMD EPYC).", "rev-vdW-DF2 relaxation in VASP, 13 runs (4 to 8 atoms): 37 to 400 s each on 8 vCPUs (AMD EPYC, Intel Xeon).", "rev-vdW-DF2 relaxation in VASP, 5 runs (8 atoms): 242 to 346 s each on 16 vCPUs (AMD EPYC, Intel Xeon).", "rev-vdW-DF2 single point and bands in VASP, 2 runs (8 atoms): 107 to 298 s each on 16 vCPUs (AMD EPYC).", "rev-vdW-DF2 single point and bands with spin–orbit coupling in VASP, 2 runs (8 atoms): 547 to 594 s each on 32 vCPUs (AMD EPYC).", "rev-vdW-DF2 single points in VASP, 2 runs (8 atoms): 443 to 1,793 s each on 8 vCPUs (AMD EPYC).", "optB86b-vdW relaxation in VASP, 13 runs (4 to 8 atoms): 54 to 432 s each on 8 vCPUs (AMD EPYC, Intel Xeon).", "optB86b-vdW relaxation in VASP, 5 runs (8 atoms): 241 to 416 s each on 16 vCPUs (AMD EPYC).", "optB86b-vdW single point and bands in VASP, 2 runs (8 atoms): 162 to 185 s each on 16 vCPUs (AMD EPYC).", "optB86b-vdW single points in VASP, 2 runs (8 atoms): 386 to 451 s each on 8 vCPUs (AMD EPYC, Intel Xeon).", "LDA relaxation in VASP, 13 runs (4 to 8 atoms): 20 to 287 s each on 8 vCPUs (AMD EPYC, Intel Xeon).", "LDA relaxation in VASP, 5 runs (8 atoms): 147 to 255 s each on 16 vCPUs (AMD EPYC, Intel Xeon).", "LDA single point and bands in VASP, 2 runs (8 atoms): 117 to 131 s each on 16 vCPUs (AMD EPYC).", "LDA single points in VASP, 2 runs (8 atoms): 380 to 390 s each on 8 vCPUs (AMD EPYC).", "HSE06-D3(BJ) single point in VASP, 4 runs (8 atoms): 1,050 to 2,893 s each on 32 vCPUs (AMD EPYC, Intel Xeon).", "r²SCAN+rVV10 single points with spin in VASP, 2 runs (8 atoms): 520 to 682 s each on 16 vCPUs (AMD EPYC).", "r²SCAN+rVV10 single points of the layers, together and alone, in VASP, 2 runs (8 atoms): 312 to 348 s each on 16 vCPUs (AMD EPYC)."]}